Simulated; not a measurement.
{"formula": "HfCoRuIn", "space_group": "F-43m", "property": "magnetic ground state among collinear orders", "method": {"name": "r²SCAN", "program": "dft", "known_error": "On metals of V to Ni other than oxides and halides in our tests, it told rightly whether a magnet has a net moment or is an antiferromagnet in 82 of 96, made strong magnets' net moments 14% too large on average, and gave moments to 13 of 22 that have no magnetic order. Its competing phases and elements may have used any of our builds. Put on one zero, their energies agreed within 0.13 meV per atom in nine of ten, but about one magnetic run in fifty ended in another state."}, "notes": ["The moments are spins alone, and a site's is that within a sphere whose radius is about 0.4 of its atom's shortest bond.", "The values with spin–orbit coupling rest on a further run, with no atom moved and the spins started along c. All the others leave it out.", "r²SCAN puts the magnetic metals Cr, Fe and Co too low in energy beside many of their compounds, so one that has been made can seem unstable, most of all where that element is among its competing phases.", "Plain r²SCAN's moments in the antiferromagnetic metals that we tested were about right where the measured ones are large, but 1 to 2 μB too high where those are about 2 μB or less. Plain r²SCAN also gives moments, small or large, to many metals that have no magnetic order."], "caution": "Some of these results are doubtful; see the notes after them.", "values": {"magnetic_order": "antiferromagnetic", "kind_of_order_is_decided_in_this_method": true, "net_moment_μB_per_formula_unit": 0.0, "site_moments_μB": {"Hf": [0.04, -0.04], "Co": [1.01, -1.01]}, "with_spin_orbit": {"sizes_of_spin_moments_μB": {"Co": 1.0}}, "without_it_on_the_same_k_points": {"sizes_of_spin_moments_μB": {"Co": 1.01}}, "list_of_orders": [{"order": "spins opposed in 2/3 of the Co–Co pairs at 4.47 Å and 1/3 at 6.31 Å", "energy_meV_per_magnetic_atom": -23}, {"order": "the ground state's order (spins opposed in half of the Co–Co pairs at 4.47 Å and all at 6.31 Å)", "energy_meV_per_magnetic_atom": -22}, {"order": "spins opposed in 2/3 of the Co–Co pairs at 4.47 Å and none at 6.31 Å", "energy_meV_per_magnetic_atom": -19.6}, {"order": "parallel spins on Co (0.4 μB on Co)", "energy_meV_per_magnetic_atom": 0}]}, "structure": {"cell": {"a": 6.334}, "sites": [["Hf", "4a", 0, 0, 0], ["Co", "4c", 0.25, 0.25, 0.25], ["Ru", "4d", 0.75, 0.75, 0.75], ["In", "4b", 0.5, 0.5, 0.5]], "relaxed_in": "r²SCAN", "starting_structure": "a calculated one from the Open Quantum Materials Database"}, "ground_state": {"method": "r²SCAN", "program": "dft", "energy_above_hull_meV_per_atom": 88}, "notes_on_the_results": {"notes": ["By their coarse meshes of k-points, the list's energies can be several meV off.", "Spins are opposed in half of the Co–Co pairs at 4.48 Å and in all at 6.33 Å. The spins form alternating (111) layers, 3.7 Å apart.", "This is the lowest state found from six collinear starts. The list's distances and energies, per Co, are from rougher runs with fewer k-points, on the structure relaxed from parallel spins. With the two compared states relaxed and with the full k-points, this state lies 28 meV per Co below the state whose large Co spins are parallel. The order that is lowest in the list ends 1.1 meV per Co above this one. The list leaves out the state without moments, which lies at +5.4.", "By our own fit to the orders' energies, the couplings compete. So a non-collinear order, which this search leaves out, may be lower."]}}